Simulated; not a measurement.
{"formula": "Ag2PS3", "space_group": "P2_1/c", "property": "orbital make-up of the electronic states", "method": {"name": "r²SCAN, with Löwdin's projections of the states", "program": "our DFT code", "known_error": "In our tests on 61 crystals, our DFT code and VASP agreed within 0.05 eV on a centre and 1 point on a share nine times in ten, but another choice of orbitals often changes a share by 10 to 60% of itself, and typically moves a centre by 0.1 eV, or by 0.3 for an early metal's d and 0.7 for a metal's p."}, "notes": ["Our DFT code projects the states on free atoms' orbitals, made orthogonal by Löwdin's method, and our own script averages over energy, so counts and shares are approximate.", "A shell's centre is the mean energy of the middle 80% of its filled states, over all its element's atoms, and its marks are the means around their 10% and 90% points. Its count includes its share of the bonds, so a formally empty shell has one too.", "Energies are from the valence-band top, and states are counted down to −12 eV, or −17 for P 3p and S 3p. A shell may have gaps between its marks, so its centre is a mean and needn't be a level. Weight in a distant band can pull a mark far out, and the centre too.", "The shares of the highest filled and the lowest empty state are means over any states that are degenerate with them. Those within 0.3 eV can differ, since a flatter band nearby can outweigh that state.", "The remaining notes are on the crystal's structure and ground state.", "r²SCAN puts Cu's and Ag's filled d levels too high, so such a compound's gap is typically 0.6 to 1.1 eV too narrow, and can close."], "caution": "Some of these results are doubtful; see the notes after them.", "values": {"filled_shells": {"Ag 4d": {"electrons_per_atom": 9.9, "centre_eV": -3.07, "lower_mark_eV": -4.3, "upper_mark_eV": -1.5}, "P 3p": {"electrons_per_atom": 2.9, "centre_eV": null, "lower_mark_eV": null, "upper_mark_eV": -2.6}, "S 3p": {"electrons_per_atom": 4.7, "centre_eV": -3.13, "lower_mark_eV": -6.5, "upper_mark_eV": -0.6}}, "shares_within_0.3_eV_of_the_valence_band_top_percent": {"S 3p": 68, "Ag 4d": 27, "P 3p": 1, "the rest": 4}, "shares_within_0.3_eV_of_the_conduction_band_bottom_percent": {"S 3p": 25, "P 3p": 13, "Ag 4d": 2, "the rest": 60}, "shares_of_the_highest_filled_state_percent": {"S 3p": 68, "Ag 4d": 28, "the rest": 4}, "shares_of_the_lowest_empty_state_percent": {"S 3p": 10, "P 3p": 5, "Ag 4d": 3, "the rest": 81}}, "structure": {"cell": {"a": 6.678, "b": 11.585, "c": 20.026, "beta": 93.4}, "sites": [["Ag", "4e", -0.0142, 0.1512, 0.1299], ["Ag", "4e", 0.0379, 0.1231, 0.8852], ["Ag", "4e", 0.0131, 0.5923, 0.1564], ["Ag", "4e", 0.4258, 0.697, 0.4952], ["Ag", "4e", 0.4078, 0.5405, 0.9043], ["Ag", "4e", 0.4151, 0.7086, 0.1997], ["P", "4e", 0.0396, 0.0947, 0.5126], ["P", "4e", 0.3305, 0.5037, 0.7319], ["P", "4e", 0.442, 0.0101, 0.1269], ["S", "4e", 0.0375, 0.6191, 0.8915], ["S", "4e", 0.1573, 0.6467, 0.7322], ["S", "4e", 0.1354, 0.6916, 0.0537], ["S", "4e", 0.1792, 0.1472, 0.2463], ["S", "4e", 0.1979, 0.0226, 0.0609], ["S", "4e", 0.3347, 0.1129, 0.4986], ["S", "4e", 0.3936, 0.6574, 0.3725], ["S", "4e", 0.4108, 0.1428, 0.8881], ["S", "4e", 0.4208, 0.0136, 0.7037]], "relaxed_in": "r²SCAN", "starting_structure": "a measured one from the Crystallography Open Database"}, "ground_state": {"method": "r²SCAN", "program": "our DFT code", "energy_above_hull_meV_per_atom": 0, "magnetic_order": "none"}, "notes_on_the_results": {"notes": ["Part of P 3p lies far down, among the s bands, which pull its lower mark down to −13.6 eV, and can pull its centre too, which comes out at −7.46 eV, so neither is given as a value.", "The rest of the states lies in shells that aren't named, such as most elements' outer s, or in no orbital, as between the atoms. At the conduction-band bottom it is so large that the named shells are a poor description. Most metals' empty p shells aren't projected on, so their neighbours' counts and shares take in part of that weight.", "The remaining notes are on the crystal's structure and ground state.", "The crystal's relaxation moved far from the starting structure."]}, "run_times": {"this_property": ["Our DFT code, r²SCAN single point with density of states (72 atoms, 36 k-points, 135-point k-mesh for the density of states): 9.8 min on 16 vCPUs (AMD EPYC)."]}}